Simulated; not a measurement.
{"formula": "ScNi5Zn7", "space_group": "Imm2", "property": "relaxed structure and formation energy", "method": {"name": "r²SCAN", "program": "dft", "known_error": "On alloys and other crystals with few anions or none in our tests, it missed measured formation enthalpies by 0.05 eV per atom and volumes by 1.5% on average. Its competing phases and elements may have used any of our builds. Put on one zero, their energies agreed within 0.13 meV per atom in nine of ten, but about one magnetic run in fifty ended in another state."}, "notes": ["A learned potential took the relaxation's first steps, and DFT finished it. No distortion of lower symmetry was looked for, except any that an order of spins or orbitals brings, so the crystal may be unstable against one.", "The hull is built from a list of measured and predicted phases of these elements, in the same method. Most of those were relaxed by a learned potential and then loosely by DFT, which in a few left the potential's cell as it was.", "In our tests the cohesive energies of 22 transition metals missed by 0.4 eV per atom on average, and a compound carries its elements' errors in proportion.", "The states at the Fermi level are averaged over about 0.1 eV.", "A label such as Ni1 counts that element's sites, in the structure's order.", "The formation energy is relative to hcp Sc (ferromagnetic in r²SCAN, unlike the real metal; the moments lower that metal by about 40 meV per Sc atom), ferromagnetic fcc Ni and hcp Zn.", "Our list of phases has no other structure of this formula, so none was compared."], "values": {"formation_energy_eV_per_atom": -0.282, "energy_above_hull_meV_per_atom": 23, "cohesive_energy_eV_per_atom": 3.17, "band_gap_eV": 0.0, "states_at_fermi_level_per_eV_per_atom": 0.45, "unenhanced_sommerfeld_coefficient_mJ_per_K2_per_mol_of_atoms": 1.06, "density_g_per_cm3": 7.77, "volume_Å3_per_atom": 13.08, "magnetic_order": "none", "dimensions_of_bonding": 3, "is_polar": true, "nearest_neighbours_Å": {"Ni–Zn": 2.41, "Ni–Ni": 2.42, "Sc–Zn": 2.69}, "neighbours": {"Sc": "10 Zn at 2.69 to 3.25 Å and 6 Ni (2 at 2.93 and 4 at 2.99 Å)", "Ni1": "4 Ni at 2.42 Å, 6 Zn (2 at 2.53, 2 at 2.58 and 2 at 2.70 Å) and 2 Sc at 2.93 Å [distorted icosahedron]", "Ni2": "7 Zn at 2.41 to 2.57 Å, 3 Ni (1 at 2.42, 1 at 2.44 and 1 at 2.49 Å) and 1 Sc at 2.99 Å", "Zn1": "4 Ni at 2.51 Å, 9 Zn (5 at 2.59 to 2.84 and 4 at 3.20 Å) and 1 Sc at 2.91 Å", "Zn2": "6 Ni (4 at 2.56 and 2 at 2.70 Å), 7 Zn (1 at 2.68, 2 at 2.71 and 4 at 3.01 Å) and 1 Sc at 2.69 Å", "Zn3": "4 Ni at 2.44 Å, 6 Zn (2 at 2.56, 2 at 2.59 and 2 at 2.69 Å) and 2 Sc at 3.25 Å", "Zn4": "5 Ni (2 at 2.41, 2 at 2.46 and 1 at 2.53 Å), 5 Zn at 2.56 to 2.84 Å and 2 Sc at 3.03 Å", "Zn5": "5 Ni (2 at 2.49, 2 at 2.57 and 1 at 2.58 Å), 8 Zn at 2.63 to 3.20 Å and 1 Sc at 2.87 Å"}, "lowest_mixture_of_other_formulas": [{"formula": "NiZn", "space_group": "P4/mmm", "share_of_atoms": 0.359, "formation_energy_eV_per_atom": -0.254, "structure_is_from": "the Materials Project"}, {"formula": "ScNi4Zn8", "space_group": "I4/mmm", "share_of_atoms": 0.333, "formation_energy_eV_per_atom": -0.291, "structure_is_from": "Alexandria"}, {"formula": "ScNi2Zn3", "space_group": "Imm2", "share_of_atoms": 0.308, "formation_energy_eV_per_atom": -0.379, "structure_is_from": "our own calculations"}], "energy_above_that_mixture_meV_per_atom": 23}, "structure": {"cell": {"a": 4.93, "b": 8.333, "c": 8.279}, "sites": [["Sc", "2a", 0, 0, 0], ["Ni", "2b", 0, 0.5, 0.3077], ["Ni", "8e", 0.2476, 0.2476, 0.7836], ["Zn", "2a", 0, 0, 0.3516], ["Zn", "2a", 0, 0, 0.6751], ["Zn", "2b", 0, 0.5, 0.7557], ["Zn", "4d", 0, 0.291, 0.5295], ["Zn", "4d", 0, 0.342, 0.0397]], "relaxed_in": "r²SCAN", "before_relaxation": {"source": "a calculated one from the Alexandria database", "space_group": "Imm2", "cell": {"a": 5.003, "b": 8.444, "c": 8.411}, "sites": [["Sc", "2a", 0, 0, 0], ["Ni", "2b", 0, 0.5, 0.3145], ["Ni", "8e", 0.2467, 0.2466, 0.7907], ["Zn", "2a", 0, 0, 0.3538], ["Zn", "2a", 0, 0, 0.6778], ["Zn", "2b", 0, 0.5, 0.7635], ["Zn", "4d", 0, 0.2931, 0.5363], ["Zn", "4d", 0, 0.3406, 0.0468]]}}, "notes_on_the_results": {"notes": ["The relaxed crystal is itself among the listed phases, one from Alexandria.", "No lower state came from starting with parallel or opposed spins."]}, "run_times": {"relaxation_and_ground_state": ["The learned potential PET-OMat, first guess at the structure, which DFT may not use (13 atoms): 11 s on 4 vCPUs (AMD EPYC).", "r²SCAN single point, 11 runs: from 14 s (13 atoms, 180 k-points, light settings) to 2.8 min (26 atoms, 90 k-points, spin-polarised, light settings) on 4 vCPUs (Intel Xeon), summing to 9.7 min.", "r²SCAN relaxation (13 atoms, 256 k-points, 6 steps): 29 s on 16 vCPUs (Intel Xeon).", "r²SCAN single point with band energies (13 atoms, 256 k-points, bands at 228 k-points): 96 s on 4 vCPUs (Intel Xeon 6975P-C).", "Together these used 54 vCPU-minutes."]}}